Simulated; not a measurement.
{"formula": "Sb2S3", "space_group": "P2_1/m", "property": "spin–orbit splittings at the band edges", "method": {"name": "r²SCAN with spin–orbit coupling", "program": "dft", "known_error": "In our tests on 11 semiconductors with no atom heavier than tellurium, r²SCAN's split-off energies were typically 5% under the measured ones (in Carrier and Wei, arXiv:cond-mat/0403409), while its gaps are usually too narrow, and its spin splittings have had only one test against measurement (Sakano et al., arXiv:1205.3005)."}, "notes": ["The bands, and so the gap, were made self-consistent with spin–orbit coupling, with no atom moved.", "The crystal has an inversion, which with time reversal keeps every level twofold, so no band's spins are split.", "Coordinates of k are in the reciprocal axes of the conventional cell.", "The remaining notes are on the crystal's structure and ground state.", "Without spin–orbit coupling, a narrow gap in r²SCAN+rVV10 of a compound of Sb, Te, Hg or Tl can be too wide as well as too narrow."], "caution": "The crystal's structure or ground state is in some doubt; see the notes after the results.", "structure": {"cell": {"a": 7.884, "b": 3.828, "c": 8.368, "beta": 93.94}, "sites": [["Sb", "2e", 0.0416, 0.25, 0.199], ["Sb", "2e", 0.597, 0.25, 0.3232], ["S", "2e", 0.1519, 0.25, 0.6528], ["S", "2e", 0.6405, 0.25, 0.6173], ["S", "2e", 0.8145, 0.25, 0.975]], "relaxed_in": "r²SCAN+rVV10", "starting_structure": "a calculated one from the Alexandria database"}, "values": {"r²SCAN_gap_without_the_coupling_eV": 1.11, "r²SCAN_gap_with_the_coupling_eV": 1.08, "valence_top_at": "near k = (0.15, 0, 0.06)", "conduction_bottom_at": "near k = (0.5, 0.25, −0.5)", "valence_spin_splitting_meV": 0, "valence_spin_splitting_coefficient_α_eV_Å": 0, "conduction_spin_splitting_meV": 0, "conduction_spin_splitting_coefficient_α_eV_Å": 0}, "measured": ["Measured on Sb2S3 (orthorhombic): band gap 1.7 eV (0 K, approximate).", "Measured on Sb2S3 (stibnite, orthorhombic, Pnma): band gap 1.71 eV (powder, UV-vis reflectance).", "Measured on Sb2S3 (Pnma): band gap 1.78 eV (298 K, direct)."], "ground_state": {"method": "r²SCAN+rVV10", "program": "dft", "energy_above_hull_meV_per_atom": 56, "magnetic_order": "none"}, "notes_on_the_results": {"notes": ["Without the coupling, neither edge is a threefold level that lies clear of the other bands, so no split-off energy is given.", "The remaining notes are on the crystal's structure and ground state.", "The crystal lies 56 meV per atom above another structure of this formula, one from the Materials Project in space group Pnma, whose strongest bonds, judged by their lengths, form chains."]}, "run_times": {"this_property": ["r²SCAN single point, 2 runs (10 atoms): 5 s (36 k-points) and 9 s (150 k-points) on 4 vCPUs (AMD EPYC).", "r²SCAN single point with band energies (10 atoms, 36 k-points, bands at 102 k-points): 8 s on 16 vCPUs (AMD EPYC).", "r²SCAN single point with band energies, 4 runs (10 atoms, 36 k-points): from 6 s (bands at 35 k-points) to 20 s (bands at 69 k-points) on 4 vCPUs (AMD EPYC), summing to 48 s.", "r²SCAN+SOC single point with band energies (10 atoms, 36 k-points, with a search for the band edges over many further k-points): 10 s on 16 vCPUs (AMD EPYC).", "Together these used 8.9 vCPU-minutes."]}}